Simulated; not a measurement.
{"formula": "CeWO4Cl", "space_group": "P2_1/c", "property": "relaxed structure and ground state", "method": {"name": "PBE0", "program": "dft", "in_general": "The crystal is relaxed with density functional theory in a plane-wave PAW code, using PBE0, a hybrid functional with a quarter of exact exchange, with spin. DFT starts from a learned potential's guess (PET-MAD or PET-OMat) where that lies near the starting structure, and from the starting structure too where the guess goes far. A few collinear magnetic orders are tried wherever a moment survives, and the relaxation keeps the starting symmetry unless such an order lowers it. All this is at 0 K, for perfectly ordered crystals, without zero-point energy, spin–orbit coupling, a Hubbard U or long-range dispersion forces. Here r²SCAN relaxes each crystal first and searches its magnetic orders. PBE0 then relaxes it again on a coarser k-mesh, and its energy is corrected to the usual mesh by the change that r²SCAN shows between the two. In HSE06, where we tested it, that leaves an error of about 2 meV per atom in an insulator, and up to 20 in a metal. Where both functionals give a crystal no moments and a gap of over 0.15 eV, and r²SCAN shows that the coarser mesh displaces its structure, that is corrected in the same way.", "caveats": ["Elemental Ce has several states of the f electrons in PBE0, and we haven't checked that the lowest is found. So a formation energy is less sure than usual."]}, "notes": ["Ce's 4f electrons are in the valence. Functionals often place such levels poorly, and we haven't tested PBE0 on them.", "Elemental Ce has several states of the f electrons in PBE0, and we haven't checked that the lowest is found. So a formation energy is less sure than usual."], "values": {"volume_Å3_per_atom": 15.95, "density_g_per_cm3": 6.3, "formation_energy_eV_per_atom": -2.723, "band_gap_eV": 3.85, "least_direct_gap_eV": 3.87, "magnetic_order": "ferromagnetic", "net_spin_moment_μB_per_formula_unit": 1.0, "largest_atomic_spin_moment_μB": 0.95}, "structure": {"cell": {"a": 19.706, "b": 5.978, "c": 7.731, "beta": 101.27}, "sites": [["Ce", "4e", 0.1059, 0.1935, 0.1795], ["Ce", "4e", 0.3941, 0.6941, 0.5739], ["W", "4e", 0.177, 0.748, 0.4894], ["W", "4e", 0.3231, 0.2479, 0.8131], ["O", "4e", 0.1338, 0.0183, 0.4733], ["O", "4e", 0.1358, 0.0129, 0.9102], ["O", "4e", 0.1691, 0.6856, 0.7143], ["O", "4e", 0.2336, 0.246, 0.2431], ["O", "4e", 0.2666, 0.7435, 0.0091], ["O", "4e", 0.3307, 0.1843, 0.0457], ["O", "4e", 0.3645, 0.5126, 0.2751], ["O", "4e", 0.3665, 0.5177, 0.8401], ["Cl", "4e", 0.0083, 0.7304, 0.6305], ["Cl", "4e", 0.4917, 0.2305, 0.1222]], "relaxed_in": "PBE0", "starting_structure": "a measured one from the Crystallography Open Database", "before_relaxation": {"space_group": "Pc", "cell": {"a": 19.606, "b": 5.895, "c": 7.801, "beta": 101.47}, "sites": [["Ce", "2a", 0, 0.0523, 0], ["Ce", "2a", 0.2076, 0.447, 0.8499], ["Ce", "2a", 0.5, 0.0542, 0.7458], ["Ce", "2a", 0.7077, 0.4475, 0.1028], ["W", "2a", 0.2817, 0.0029, 0.1087], ["W", "2a", 0.4254, 0.4984, 0.9294], ["W", "2a", 0.7819, 0.0014, 0.9141], ["W", "2a", 0.9262, 0.497, 0.7389], ["O", "2a", 0.2398, 0.276, 0.586], ["O", "2a", 0.2408, 0.2702, 0.1498], ["O", "2a", 0.2746, 0.0764, 0.8788], ["O", "2a", 0.335, 0.494, 0.9282], ["O", "2a", 0.3714, 0.008, 0.673], ["O", "2a", 0.4269, 0.4361, 0.705], ["O", "2a", 0.47, 0.243, 0.0193], ["O", "2a", 0.4741, 0.2338, 0.4542], ["O", "2a", 0.7403, 0.2711, 0.8424], ["O", "2a", 0.7413, 0.2776, 0.3952], ["O", "2a", 0.7705, 0.0649, 0.1379], ["O", "2a", 0.834, 0.487, 0.669], ["O", "2a", 0.8715, 0.028, 0.4291], ["O", "2a", 0.9343, 0.4565, 0.9679], ["O", "2a", 0.9731, 0.239, 0.2623], ["O", "2a", 0.9741, 0.2463, 0.7056], ["Cl", "2a", 0.0917, 0.4903, 0.0445], ["Cl", "2a", 0.1145, 0.0108, 0.8077], ["Cl", "2a", 0.5919, 0.4882, 0.7957], ["Cl", "2a", 0.615, 0.0153, 0.0579]]}}, "measured": ["The calculation began from the structure of COD 7714752 (Jiao et al., Dalton Transactions, 2023, doi:10.1039/d3dt03640e)."], "notes_on_the_results": {"notes": ["Relaxed CeWO₄Cl: space group P2_1/c, 56 atoms in the primitive cell, 15.95 Å³ per atom, 6.30 g/cm³", "The crystal began in space group Pc with 56 atoms in the primitive cell, and ended within 0.03 Å of this higher symmetry.", "Neighbours: Ce1 and Ce2 have 6 O at 2.46 to 2.57 Å and 3 Cl at 2.95 to 3.16 Å [1 more Cl at 3.92 to 3.93 Å]. W1 and W2 have 5 O (4 at 1.74 to 1.82 and 1 at 2.14 Å) [WO₅ trigonal bipyramid]. O1, O2, O7 and O8 have 1 W at 1.81 to 1.82 Å and 2 Ce at 2.46 to 2.52 Å. O3 and O6 have 2 W (1 at 1.81 to 1.82 and 1 at 2.14 Å) (155 to 156° apart) and 1 Ce at 2.57 Å. O4 and O5 have 1 W at 1.74 Å and 1 Ce at 2.49 Å. Cl1 and Cl2 have 3 Ce at 2.95 to 3.16 Å. The shortest Ce–W distance is 3.45 Å, W–W 3.87 Å and Ce–Ce 3.92 Å.", "DFT ends in this structure from the starting structure.", "Formation energy: −2.723 eV per atom, from double hcp Ce (space group P6_3/mmc, ferromagnetic in the lowest state that our search found in PBE0; PBE0 puts this form 16 meV per atom lower than fcc Ce), bcc W (space group Im-3m), O₂ molecules and Cl₂ molecules.", "Magnetism: ferromagnetic, with a net moment of 1.00 μB per formula unit (μ₀M = 0.104 T). The moments within atomic spheres, whose radii are about 0.4 of each atom's shortest bond and so grow with it, are Ce2 0.95, Ce1 0.95 μB. r²SCAN searched the magnetic orders from 42 collinear starts, and its best with opposed spins was then relaxed in PBE0 too. In PBE0 that lies 2.5 meV per Ce above parallel spins.", "r²SCAN had relaxed the crystal to 15.85 Å³ per atom.", "The first relaxation, in r²SCAN, raised the symmetry, so PBE0 was also started from the starting structure. That gave no result.", "Band gap (PBE0): 3.85 eV, from the top of the valence bands at Γ in the majority spin to the bottom of the conduction bands at Γ in the other. The least direct gap within one spin is 3.87 eV, at Γ. On this structure r²SCAN's gap is 0.64 eV, and direct, at the zone-boundary point k = (0.5, 0, 0). Here k is in the reciprocal axes of the conventional cell."]}, "run_times": {"this_calculation": ["The learned potential PET-MAD, first guess at the structure, which DFT may not use (56 atoms): 25 s on 4 vCPUs (AMD EPYC).", "r²SCAN single point, 180 runs (56 atoms): from 3.3 min to 65 min (both of those: 18 k-points, spin-polarised, light settings) on 16 vCPUs, summing to 60 h.", "r²SCAN single point, 13 runs (56 atoms, spin-polarised): from 17 min to 2.3 h (both of those: 50 k-points) on 32 vCPUs, summing to 14 h.", "r²SCAN relaxation, with its SCF unconverged, 12 runs (56 atoms, spin-polarised): from 7.4 min (12 k-points) to 50 min (50 k-points) on 16 vCPUs, summing to 4.7 h.", "r²SCAN relaxation, 12 runs (56 atoms, spin-polarised): from 22 min (12 k-points, 8 steps) to 3.0 h (50 k-points, 8 steps) on 32 vCPUs, summing to 20 h.", "r²SCAN single point, with its SCF unconverged, 20 runs (56 atoms): from 6.1 min (18 k-points, spin-polarised, light settings) to 55 min (50 k-points, spin-polarised) on 16 vCPUs, summing to 7.3 h.", "PBE0 single point, with its SCF unconverged, 5 runs (56 atoms, spin-polarised): from 4.8 min to 8.8 min (both of those: 4 k-points) on 32 vCPUs, summing to 34 min.", "PBE0 single point, with its SCF unconverged, 2 runs (56 atoms, 4 k-points, spin-polarised): 3.3 min each on 16 vCPUs (AMD EPYC).", "PBE0 single point, 4 runs (56 atoms, spin-polarised): from 37 min (4 k-points) to 4.9 h (8 k-points) on 32 vCPUs, summing to 9.6 h.", "PBE0 single point, 4 runs (56 atoms, 4 k-points, spin-polarised): 2.0 to 4.4 h each on 16 vCPUs, summing to 11 h.", "PBEsol+U single point, with its SCF unconverged, 8 runs (56 atoms, 4 k-points, spin-polarised): 12 to 26 min each on 4 vCPUs (Intel Xeon), summing to 2.5 h.", "PBEsol+U single point, 4 runs (56 atoms, 4 k-points, spin-polarised): 10 to 31 min each on 16 vCPUs, summing to 83 min.", "PBEsol+U search for the lowest filling of the orbitals, with its SCF unconverged, 4 runs (56 atoms, 4 k-points, spin-polarised, light settings): 5.4 to 26 min each on 4 vCPUs, summing to 54 min.", "PBE0 relaxation, with its SCF unconverged, 2 runs (56 atoms, 4 k-points, spin-polarised): 2.8 to 3.4 min each on 32 vCPUs (Intel Xeon).", "PBE0 relaxation, with its SCF unconverged, 2 runs (56 atoms, 4 k-points, spin-polarised): 11 to 18 min each on 16 vCPUs (Intel Xeon).", "PBE0 relaxation, 2 runs (56 atoms, 4 k-points, spin-polarised): 8.8 h (9 steps) and 9.5 h (8 steps) on 32 vCPUs (Intel Xeon).", "r²SCAN single point with band energies, with its SCF unconverged, 6 runs (56 atoms, 50 k-points, spin-polarised): from 25 min (bands at 14 k-points) to 96 min (bands at 101 k-points) on 16 vCPUs, summing to 6.7 h.", "r²SCAN single point with band energies, 3 runs (56 atoms, 50 k-points, spin-polarised): from 50 min to 77 min (both of those: bands at 101 k-points) on 32 vCPUs, summing to 3.4 h.", "PBE0 single point with band energies, with its SCF unconverged (56 atoms, 8 k-points, bands at 1 k-point, spin-polarised): 3.5 min on 32 vCPUs (AMD EPYC).", "PBE0 single point with band energies (56 atoms, 8 k-points, bands at 1 k-point, spin-polarised): 3.8 h on 32 vCPUs (AMD EPYC).", "Together these used 3726 vCPU-hours."]}}